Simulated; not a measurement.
{"formula": "Sr7Sn3N2", "space_group": "Cmmm", "property": "optical response and colour of a metal", "method": {"name": "r²SCAN", "program": "dft", "known_error": "In our tests on 21 metals, its reflectance near 633 nm missed the measured one by 4 percentage points in the median, but by 19 to 28 in copper, TiN and AuAl₂, and in an earlier test by 38 in VN."}, "notes": ["The spectrum is that of independent particles, without local fields or spin–orbit coupling. The free electrons' damping isn't calculated, but taken as 0.1 eV. The transitions between bands are smeared by 0.1 eV, and their lifetimes, which would smooth peaks and dips, are left out.", "A reflectance is a flat surface's at normal incidence, and the colour is that of its mirror reflection in daylight. They and ε are means over polarisations. The film is free-standing and has that mean ε, and the sunlight is AM1.5G. The sphere is far smaller than the wavelength, and a value for a range is a mean over photon energy. The dip is the lowest clear local minimum from 390 to 750 nm, and its place is only rough."], "caution": "Some of these results are doubtful; see the notes after them.", "values": {"unscreened_plasma_energy_of_free_electrons_eV": null, "polarisation_of_plasmon_and_onset": "none, as they are those of the mean ε", "lowest_plasmon_eV": null, "interband_onset_eV": null, "reflectance_percent": {"450 nm": 38, "550 nm": 39, "633 nm": 37, "650 nm": 37}, "permittivity_at_633_nm": {"ε1": 8.8, "ε2": 11}, "dip_in_reflectance": {"wavelength_nm": 700, "reflectance_percent": 35}, "interband_ε2": {"0.5 eV": 6.3, "0.75 eV": 5.2, "1 eV": 5.5, "1.25 eV": 8.4, "1.5 eV": 15, "2 eV": 11, "3 eV": 11, "5 eV": 4.9}, "colour_CIELAB": {"L*": 68, "a*": -1, "b*": 1, "C*": 2}, "sunlight_absorbed_by_an_opaque_piece_percent": 62, "daylight_through_a_10_nm_film_percent": 39, "width_of_hyperbolic_range_eV": 0.0, "absorption_of_a_small_sphere_in_water_um2_per_um3": {"400 to 700 nm": 13, "700 to 1350 nm": 4.1}, "mean_interband_ε2_from_800_to_2500_nm": 7.5}, "structure": {"cell": {"a": 5.16, "b": 25.616, "c": 5.284}, "sites": [["Sr", "2a", 0, 0, 0], ["Sr", "4i", 0, 0.1991, 0], ["Sr", "4i", 0, 0.4024, 0], ["Sr", "4j", 0, 0.0964, 0.5], ["Sn", "2c", 0.5, 0, 0.5], ["Sn", "4j", 0, 0.2886, 0.5], ["N", "4i", 0, 0.1047, 0]], "relaxed_in": "r²SCAN", "starting_structure": "a calculated one from the Open Quantum Materials Database"}, "ground_state": {"method": "r²SCAN", "program": "dft", "energy_above_hull_meV_per_atom": 0, "magnetic_order": "none"}, "notes_on_the_results": {"notes": ["In this method it is a semimetal, whose few free carriers depend on how the Fermi level is smeared. Their plasma energy comes out about 1.4 eV (1.9 along a, 0.6 along b and 1.5 along c), which is too rough to count as a value, and the plasmon gets none either.", "Up to 8 eV, the mean ε₂ of the transitions between bands has local peaks of 15 at 1.5 eV, 12 at 2.1 eV and 12 at 3.4 eV. It is already over 1 at 0.3 eV, the lowest energy that is looked at, so no onset is given.", "At 633 nm, by axis, ε is 11 + 16i along a, 6.0 + 9.4i along b and 9.3 + 6.9i along c. Depending on the polarisation, it reflects 45% along a, 35% along b and 32% along c, a contrast of 13 points.", "The absorption of a small sphere of it in water has no strong, clear peak between 0.5 and 5 eV, but rises to 95 μm² per μm³ by 5 eV. The sphere's plasmon needs ε₁ near −3.5 and a small ε₂.", "From 3.31 eV to 4.18 eV, ε₁ is negative for one polarisation and positive for another, and that is the widest of several such stretches. But to count as hyperbolic it has to be larger in size than ε₂ in both, and no such range is 0.05 eV wide. Within that stretch it comes nearest at 3.50 eV, where ε is −2.3 + 11i along a, 3.1 + 14i along b and 1.6 + 12i along c."]}, "run_times": {"this_property": ["r²SCAN single point with independent-particle optics (12 atoms, 160 k-points, 130 empty bands): 38 min on 4 vCPUs (AMD EPYC)."]}}